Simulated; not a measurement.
{"formula": "Ca2Cu4Zn3Al", "space_group": "P-4m2", "property": "relaxed structure and formation energy", "method": {"name": "r²SCAN", "program": "dft", "known_error": "On alloys and other crystals with few anions or none in our tests, it missed measured formation enthalpies by 0.05 eV per atom and volumes by 1.5% on average. Its competing phases and elements may have used any of our builds. Put on one zero, their energies agreed within 0.13 meV per atom in nine of ten, but about one magnetic run in fifty ended in another state."}, "notes": ["A learned potential took the relaxation's first steps, and DFT finished it. No distortion of lower symmetry was looked for, except any that an order of spins or orbitals brings, so the crystal may be unstable against one.", "The hull is built from a list of measured and predicted phases of these elements, in the same method. Most of those were relaxed by a learned potential and then loosely by DFT, which in a few left the potential's cell as it was.", "In our tests the cohesive energies of 22 transition metals missed by 0.4 eV per atom on average, and a compound carries its elements' errors in proportion.", "The states at the Fermi level are averaged over about 0.1 eV.", "A label such as Cu1 counts that element's sites, in the structure's order.", "The formation energy is relative to fcc Ca, fcc Cu, hcp Zn and fcc Al.", "Our list of phases has no other structure of this formula, so none was compared."], "values": {"formation_energy_eV_per_atom": -0.187, "energy_above_hull_meV_per_atom": 70, "cohesive_energy_eV_per_atom": 2.96, "band_gap_eV": 0.0, "states_at_fermi_level_per_eV_per_atom": 0.5, "unenhanced_sommerfeld_coefficient_mJ_per_K2_per_mol_of_atoms": 1.18, "density_g_per_cm3": 5.34, "volume_Å3_per_atom": 17.34, "magnetic_order": "none", "dimensions_of_bonding": 3, "is_polar": false, "nearest_neighbours_Å": {"Cu–Zn": 2.44, "Cu–Al": 2.5, "Ca–Cu": 3.11}, "neighbours": {"Ca": "8 Cu (4 at 3.11 and 4 at 3.30 Å), 6 Zn (4 at 3.13 and 2 at 3.34 Å) and 2 Al at 3.34 Å", "Cu1 and Cu2": "4 Zn at 2.44 Å, 4 Cu at 2.87 Å and 4 Ca at 3.30 Å [distorted cuboctahedron]", "Cu3": "3 Zn (1 at 2.45 and 2 at 2.50 Å), 2 Al at 2.50 Å and 4 Ca at 3.11 Å", "Zn1": "4 Cu at 2.50 Å, 4 Al at 2.87 Å and 4 Ca at 3.34 Å [distorted cuboctahedron]", "Zn2": "5 Cu (4 at 2.44 and 1 at 2.45 Å) and 4 Ca at 3.13 Å", "Al": "4 Cu at 2.50 Å, 4 Zn at 2.87 Å and 4 Ca at 3.34 Å [distorted cuboctahedron]"}, "shortest_distances_of_other_pairs_Å": {"Zn–Zn": 3.95}, "lowest_mixture_of_other_formulas": [{"formula": "Ca2Cu7Zn3", "space_group": "P2/m", "share_of_atoms": 0.462, "formation_energy_eV_per_atom": -0.181, "structure_is_by_analogy": true}, {"formula": "CaZn2", "space_group": "Imma", "share_of_atoms": 0.277, "formation_energy_eV_per_atom": -0.318, "structure_is_from": "the Materials Project"}, {"formula": "CaCu6Al5", "space_group": "Fddd", "share_of_atoms": 0.208, "formation_energy_eV_per_atom": -0.342, "structure_is_by_analogy": true}, {"formula": "CaCu2Al", "space_group": "P6_3/mmc", "share_of_atoms": 0.054, "formation_energy_eV_per_atom": -0.279, "structure_is_from": "Alexandria"}], "energy_above_that_mixture_meV_per_atom": 70}, "structure": {"cell": {"a": 4.061, "c": 10.517}, "sites": [["Ca", "2g", 0, 0.5, 0.2473], ["Cu", "1a", 0, 0, 0], ["Cu", "1b", 0.5, 0.5, 0], ["Cu", "2g", 0, 0.5, 0.6382], ["Zn", "1c", 0.5, 0.5, 0.5], ["Zn", "2g", 0, 0.5, 0.8711], ["Al", "1d", 0, 0, 0.5]], "relaxed_in": "r²SCAN", "before_relaxation": {"source": "a calculated one from the Alexandria database", "space_group": "P-4m2", "cell": {"a": 4.271, "c": 9.917}, "sites": [["Ca", "2g", 0, 0.5, 0.2437], ["Cu", "1a", 0, 0, 0], ["Cu", "1b", 0.5, 0.5, 0], ["Cu", "2g", 0, 0.5, 0.6295], ["Zn", "1c", 0.5, 0.5, 0.5], ["Zn", "2g", 0, 0.5, 0.8747], ["Al", "1d", 0, 0, 0.5]]}}, "notes_on_the_results": {"notes": ["No lower state came from starting with parallel spins."]}, "run_times": {"relaxation_and_ground_state": ["The learned potential PET-MAD, first guess at the structure, which DFT may not use (10 atoms): 13 s on 4 vCPUs (AMD EPYC).", "r²SCAN single point, 5 runs (10 atoms): from 15 s (64 k-points, spin-polarised) to 29 s (196 k-points, spin-polarised, light settings) on 4 vCPUs, summing to 1.9 min.", "r²SCAN relaxation (10 atoms, 256 k-points, 7 steps): 16 s on 16 vCPUs (AMD EPYC).", "r²SCAN single point with band energies (10 atoms, 256 k-points, bands at 126 k-points): 15 s on 16 vCPUs (AMD EPYC).", "Together these used 17 vCPU-minutes."]}}